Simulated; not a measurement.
{"formula": "Ti2ON", "space_group": "P4/mmm", "property": "relaxed structure and formation energy", "method": {"name": "r²SCAN", "program": "dft", "known_error": "On compounds other than oxides and halides in our tests, it missed measured formation enthalpies by 0.06 eV per atom and volumes by 1.6% on average. Its competing phases and elements may have used one too. Put on one zero, their energies agreed within 0.13 meV per atom in nine of ten, but about one magnetic run in fifty ended in another state."}, "notes": ["A learned potential took the relaxation's first steps, and DFT finished it. No distortion of lower symmetry was looked for, except any that an order of spins or orbitals brings, so the crystal may be unstable against one.", "The hull is built from a list of measured and predicted phases of these elements, in the same method. Most of those were relaxed by a learned potential and then loosely by DFT, which in a few left the potential's cell as it was.", "In our tests the cohesive energies of 22 transition metals missed by 0.4 eV per atom on average, and a compound carries its elements' errors in proportion.", "The states at the Fermi level are averaged over about 0.1 eV.", "A label such as Ti1 counts that element's sites, in the structure's order.", "The formation energy is relative to ω-Ti (lower in r²SCAN than its usual form), O₂ molecules and N₂ molecules.", "Our list of phases has no other structure of this formula, so none was compared."], "caution": "Some of these results are doubtful; see the notes after them.", "values": {"formation_energy_eV_per_atom": -2.244, "energy_above_hull_meV_per_atom": 130, "cohesive_energy_eV_per_atom": 6.49, "band_gap_eV": 0.0, "states_at_fermi_level_per_eV_per_atom": 0.52, "unenhanced_sommerfeld_coefficient_mJ_per_K2_per_mol_of_atoms": 1.22, "density_g_per_cm3": 5.46, "volume_Å3_per_atom": 9.55, "magnetic_order": "antiferromagnetic", "kind_of_order_is_decided_in_this_method": false, "net_moment_μB_per_formula_unit": 0.0, "dimensions_of_bonding": 3, "is_polar": false, "nearest_neighbours_Å": {"Ti–N": 2.12, "Ti–O": 2.12}, "neighbours": {"Ti1": "4 N at 2.12 Å and 2 O at 2.12 Å [TiN₄O₂ octahedron]", "Ti2": "4 O at 2.12 Å and 2 N at 2.12 Å [TiO₄N₂ octahedron]", "O": "6 Ti at 2.12 Å", "N": "6 Ti at 2.12 Å"}, "shortest_distances_of_other_pairs_Å": {"Ti–Ti": 3.0}, "lowest_mixture_of_other_formulas": [{"formula": "TiN", "space_group": "Fm-3m", "share_of_atoms": 0.5, "formation_energy_eV_per_atom": -1.943, "structure_is_from": "the Materials Project"}, {"formula": "TiO", "space_group": "P-62m", "share_of_atoms": 0.5, "formation_energy_eV_per_atom": -2.804, "structure_is_from": "the Materials Project"}], "energy_above_that_mixture_meV_per_atom": 130}, "structure": {"cell": {"a": 3, "c": 4.247}, "sites": [["Ti", "1a", 0, 0, 0], ["Ti", "1d", 0.5, 0.5, 0.5], ["O", "1b", 0, 0, 0.5], ["N", "1c", 0.5, 0.5, 0]], "relaxed_in": "r²SCAN", "before_relaxation": {"source": "an ordered model of a disordered alloy, made by putting other elements into a structure from the Materials Project or the Crystallography Open Database and relaxing it with the learned potential PET-OMat", "space_group": "P4/mmm", "cell": {"a": 3.012, "c": 4.258}, "sites": [["Ti", "1a", 0, 0, 0], ["Ti", "1d", 0.5, 0.5, 0.5], ["O", "1b", 0, 0, 0.5], ["N", "1c", 0.5, 0.5, 0]]}}, "notes_on_the_results": {"notes": ["The magnetic order is undecided, since the lowest states are too close to rank with confidence. Only some starts reach its moments, and DFT often gives such a metal moments that the real one lacks, so this one's may not be real."]}, "run_times": {"relaxation_and_ground_state": ["The learned potential PET-MAD, first guess at the structure, which DFT may not use (4 atoms): 9 s on 4 vCPUs (AMD EPYC).", "r²SCAN single point, 14 runs: from 3 s (4 atoms, 810 k-points, spin-polarised, light settings) to 55 s (8 atoms, 2,662 k-points, spin-polarised) on 4 vCPUs, summing to 3.3 min.", "r²SCAN relaxation, 2 runs (4 atoms): 6 s (972 k-points, 4 steps) and 19 s (5,324 k-points, 6 steps) on 4 vCPUs (Intel Xeon 6975P-C).", "r²SCAN single point with band energies (8 atoms, 2,662 k-points, bands at 454 k-points, spin-polarised): 18 s on 16 vCPUs (AMD EPYC).", "Together these used 20 vCPU-minutes."]}}